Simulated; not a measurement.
{"formula": "SrAl2H2", "space_group": "P-3m1", "property": "Seebeck coefficient against doping and temperature", "of": {"carriers": "electrons"}, "method": {"name": "Boltzmann equation at a constant relaxation time, on HSE06's bands with spin–orbit coupling, as our own script fitted them to its levels and r²SCAN's", "program": "The DFT code and BoltzTraP2 26.3.1", "known_error": "In our tests on five undoped semimetals at 300 K, it had the wrong sign in two, and missed the measured coefficients by 8 to 79 μV/K, while it gave another, Fe₂VAl, a false gap of about 1 eV. In later tests with the DFT code on ScAs and WSi₂, whose bands overlap by over 1 eV, it had the right signs, and missed their small coefficients by up to 7 μV/K. Our only test on a doped crystal whose bands overlap by over 0.1 eV in r²SCAN was Cu₃SbSe₄, which is really a semiconductor, and there it missed measured coefficients by up to 370 μV/K."}, "notes": ["BoltzTraP2 interpolated the bands from 701 k-points that symmetry leaves distinct, and misses further points near the edges by about 1 meV.", "Each mass is that of one parabolic band with as many electrons and the same conductivity or Seebeck coefficient. Those are of the electrons alone, and count the undoped crystal's own among them.", "The values without an axis are for grains of all orientations side by side.", "While one sign of carrier conducts, the coefficient depends on how the relaxation time changes with energy, and not on its length. The second set of values has scattering in proportion to the density of states, which in doped crystals missed measurements by more, nearly always falling short, and sometimes had the wrong sign. Among undoped semimetals it had the measured sign in CoSi, NbP, NbAs, TaAs and ScAs, but on r²SCAN's bands not in Fe₂VAl.", "Doping only moves the Fermi level in the static crystal's bands, which is crude at 10²¹ per cm³. Phonon drag and polarons are left out, and whether the crystal can be so doped or so heated isn't calculated."], "caution": "Some of these results are doubtful; see the notes after them.", "values": {"net_doping_per_cm3": [1e+18, 1e+19, 1e+20, 1e+21], "seebeck_coefficient_microvolt_per_K": {"300 K": [-25, -26, -34, -22], "600 K": [-32, -35, -53, -44], "900 K": [-35, -37, -60, -64]}, "seebeck_coefficient_with_scattering_by_density_of_states_microvolt_per_K": {"300 K": [10, 7, -14, -9], "600 K": [21, 19, -5, -19], "900 K": [17, 15, 0, -28]}, "seebeck_coefficient_by_axis_microvolt_per_K": {"a": {"300 K": [-11, -13, -24, -23], "600 K": [-11, -13, -35, -45], "900 K": [-9, -12, -37, -65]}, "c": {"300 K": [-69, -69, -59, -21], "600 K": [-103, -103, -98, -42], "900 K": [-121, -122, -121, -63]}}, "conductivity_over_relaxation_time_1e18_per_ohm_m_s": {"300 K": [21, 21, 26, 96], "600 K": [24, 24, 28, 95], "900 K": [29, 29, 32, 95]}, "conductivity_over_relaxation_time_by_axis_1e18_per_ohm_m_s": {"a": {"300 K": [24, 24, 28, 94], "600 K": [28, 28, 30, 93], "900 K": [33, 33, 35, 93]}, "c": {"300 K": [15, 16, 23, 100], "600 K": [17, 17, 24, 100], "900 K": [20, 20, 26, 98]}}, "undoped_seebeck_coefficient_microvolt_per_K": {"300 K": -25, "600 K": -32, "900 K": -34}, "undoped_seebeck_coefficient_with_scattering_by_density_of_states_microvolt_per_K": {"300 K": 11, "600 K": 21, "900 K": 17}, "undoped_seebeck_coefficient_by_axis_microvolt_per_K": {"a": {"300 K": -11, "600 K": -10, "900 K": -8}, "c": {"300 K": -70, "600 K": -103, "900 K": -121}}, "undoped_conductivity_over_relaxation_time_1e18_per_ohm_m_s": {"300 K": 21, "600 K": 24, "900 K": 28}, "undoped_conductivity_over_relaxation_time_by_axis_1e18_per_ohm_m_s": {"a": {"300 K": 24, "600 K": 28, "900 K": 33}, "c": {"300 K": 15, "600 K": 17, "900 K": 20}}, "undoped_carriers_of_each_sign_per_cm3": {"300 K": 7.9e+19, "600 K": 9.5e+19, "900 K": 1.2e+20}, "fermi_level_above_the_conduction_band_bottom_eV": {"300 K": [0.08, 0.08, 0.13, 0.44], "600 K": [0.07, 0.07, 0.12, 0.43], "900 K": [0.05, 0.06, 0.11, 0.42]}, "conductivity_mass_in_electron_masses": {"300 K": [0.22, 0.23, 0.23, 0.29], "600 K": [0.24, 0.24, 0.24, 0.3], "900 K": [0.25, 0.25, 0.25, 0.3]}, "seebeck_mass_in_electron_masses": {"300 K": [0.75, 0.75, 0.75, 0.73], "600 K": [0.74, 0.74, 0.74, 0.75], "900 K": [0.74, 0.74, 0.74, 0.76]}, "highest_power_factor_over_relaxation_time_1e10_W_per_m_K2_s": {"300 K": 5.6, "600 K": 20, "900 K": 39}, "doping_at_that_power_factor_per_cm3": {"300 K": 5e+20, "600 K": 6e+20, "900 K": 9e+20}, "seebeck_coefficient_at_that_power_factor_microvolt_per_K": {"300 K": -31, "600 K": -55, "900 K": -67}, "overlap_of_these_bands_eV": 0.31}, "structure": {"cell": {"a": 4.52, "c": 4.77}, "sites": [["Sr", "1a", 0, 0, 0], ["Al", "2d", "1/3", "2/3", 0.4592], ["H", "2d", "1/3", "2/3", 0.1031]], "relaxed_in": "r²SCAN", "starting_structure": "a measured one, of the deuterated compound, from the Crystallography Open Database"}, "ground_state": {"method": "r²SCAN", "program": "dft", "energy_above_hull_meV_per_atom": 29, "magnetic_order": "none"}, "notes_on_the_results": {"notes": ["The bands are r²SCAN's, corrected by a fit to HSE06's own levels at 67 k-points. Near the edges the fit misses a point that is left out of it by about 6 meV, on average.", "The bands have an overlap of 0.31 eV, against an overlap of 0.46 eV in r²SCAN with spin–orbit coupling. A narrow gap or an overlap can change much with the method, and these results with it.", "Within 0.3 eV of their bottom, the conduction bands have minima at M (3 valleys). Valleys with a barrier of under 15 meV between them count as one.", "If the real crystal has a gap, even HSE06 may leave it too narrow or closed, since the structure was relaxed without one, which can move the bonds that set it.", "The undoped crystal's own electrons and holes change the coefficient by 10 μV/K or more up to 10²⁰ per cm³ at 300 K, up to 10²⁰ at 600 K and up to 10²⁰ at 900 K, and the second set's often at heavier doping and lower temperature too. Those values hang on the overlap, and on giving electrons and holes the same relaxation time.", "The undoped values hang on the overlap, and the coefficient above all on the assumption that electrons and holes have the same relaxation time. At 300, 600 and 900 K the two sets disagree even in its sign, so the bands alone don't settle it.", "The highest power factor is sought among the dopings of 10¹⁷ to 10²¹ per cm³ that give the coefficient the carriers' own sign, and leave the Fermi level within 0.5 eV of the overlap. At 300, 600 and 900 K its coefficient is under 100 μV/K in size, so the carriers' own conduction of heat would leave a poor thermoelectric."]}, "run_times": {"this_property": ["r²SCAN+SOC single point with band energies, 7 runs (5 atoms, 9×9×9 k-mesh): from 6 s (bands at 62 k-points) to 13 s (bands at 34 k-points) on 16 vCPUs, summing to 62 s.", "Gaussian-process model of a hybrid's correction to the bands, 3 runs: 1 s each on 4 vCPUs (Intel Xeon), summing to 3 s.", "HSE06+SOC single point with band energies, 2 runs (5 atoms, 5×5×5 k-mesh, light settings): 23 s (bands at 20 k-points) and 36 s (bands at 28 k-points) on 16 vCPUs (AMD EPYC).", "BoltzTraP2, band interpolation and Boltzmann transport (5 atoms, 4 bands, 701 irreducible k-points): 34 s on 4 vCPUs (Intel Xeon).", "BoltzTraP2, band interpolation and search for valleys (5 atoms, 4 bands, 701 irreducible k-points): 29 s on 4 vCPUs (Intel Xeon).", "Together these used 37 vCPU-minutes."]}}